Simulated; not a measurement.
{"formula": "Na3CoF6", "space_group": "P2_1/c", "property": "effective masses", "method": {"name": "r²SCAN+U without spin–orbit coupling or phonons, as the bare bands' conductivity masses, averaged over each edge's carriers at 300 K", "program": "The DFT code and BoltzTraP2 26.3.1"}, "notes": ["A carrier's mass is the harmonic mean over directions.", "The distance to the next band is the least at one k-point, among the states within 0.1 eV of the edge.", "The masses are averaged over magnetic domains.", "The moments are held in their order, which a real crystal may have lost at 300 K. Another order, even of nearly the same energy, can halve or double a heavy mass.", "Values are capped at 50 mₑ. A heavier mass is only rough, and the interpolation's noise can make it far too light.", "These masses can depend strongly on the U, and with the same U two codes differed by a quarter in one of our tests. Real carriers in such a crystal may hop as small polarons, which are left out.", "The remaining notes are on the crystal's structure and ground state.", "In our tests on five chlorides and bromides, the gap in r²SCAN with a U was up to 1.5 eV too narrow. We have tested no fluoride, whose gap may be several eV too narrow.", "r²SCAN+U can choose the wrong magnetic order, or give one to a crystal that really has none."], "caution": "Some of these results are doubtful; see the notes after them.", "structure": {"cell": {"a": 5.453, "b": 5.706, "c": 9.482, "beta": 124.54}, "sites": [["Na", "2a", 0, 0, 0], ["Na", "4e", 0.2242, 0.0618, 0.7452], ["Co", "2d", 0.5, 0, 0.5], ["F", "4e", 0.1551, 0.1804, 0.4434], ["F", "4e", 0.2632, 0.7213, 0.4312], ["F", "4e", 0.397, 0.058, 0.2742]], "relaxed_in": "r²SCAN+U (U = 2.3 eV on Co)", "starting_structure": "a calculated one from the Materials Project"}, "values": {"electron_mass_mₑ": "over 50", "electron_masses_by_direction_mₑ": {"at 12° from the normal to the ab plane": "over 50", "along b": "over 50", "at 12° from a": "over 50"}, "electron_density_of_states_mass_mₑ": 23, "effective_density_of_conduction_states_at_300_K_per_cm3": 2.8e+21, "distance_to_the_next_conduction_band_of_its_spin_eV": 0.0, "hole_mass_mₑ": 34, "hole_masses_by_direction_mₑ": {"at 8° from c": 21, "along b": 41, "at 8° from the normal to the bc plane": "over 50"}, "hole_density_of_states_mass_mₑ": 16, "effective_density_of_valence_states_at_300_K_per_cm3": 1.6e+21, "distance_to_the_next_valence_band_of_its_spin_eV": 0.0}, "ground_state": {"method": "r²SCAN+U", "program": "dft", "energy_above_hull_meV_per_atom": 0, "magnetic_order": "antiferromagnetic", "kind_of_order_is_decided_in_this_method": false}, "notes_on_the_results": {"notes": ["Electrons: 64 mₑ at 12° from the normal to the ab plane, 120 along b and 140 at 12° from a, with a harmonic mean of 97. Their density-of-states mass, with all bands and valleys, is 23.2 mₑ. At the edge's own wavevector, the next band of its spin lies 0.06 eV higher. Among the states within 0.1 eV of the edge, that vertical distance falls to zero.", "Holes: 20.8 mₑ at 8° from c, 41.4 along b and 62 at 8° from the normal to the bc plane, with a harmonic mean of 33.9. Their density-of-states mass, with all bands and valleys, is 16.1 mₑ. At the edge's own wavevector, the next band of its spin lies 0.07 eV lower. Among the states within 0.1 eV of the edge, that vertical distance falls to zero.", "The magnetic cell is twice as large as the crystal's primitive cell. That folds the bands, so the next band can be the same one, brought from another wavevector.", "The remaining notes are on the crystal's structure and ground state.", "The magnetic order is undecided, since the lowest states are too close to rank with confidence."], "on_the_method": {"known_error": "We have no test on magnets or on bands as narrow as its electrons' and holes', whose masses depend strongly on the functional and the U, and whose real carriers often hop as small polarons."}}, "run_times": {"this_property": ["r²SCAN+U single point with band energies, 6 runs (40 atoms, 96 k-points, spin-polarised): from 67 s (bands at 56 k-points) to 4.2 min (bands at 210 k-points) on 16 vCPUs, summing to 17 min.", "BoltzTraP2, band interpolation and Boltzmann transport (40 atoms, 20 bands, 238 irreducible k-points): 5 s on 4 vCPUs (AMD EPYC).", "Together these used 4.5 vCPU-hours."]}}